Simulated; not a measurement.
{"formula": "Pd2As", "space_group": "Cmc2_1", "property": "surface energy and work function", "of": {"face": "(0 0 1)", "terminations": ["Pd, with Pd at 0.14 Å and Pd at 0.98 Å beneath it as cut", "Pd, with As at 0.62 Å beneath it as cut"]}, "method": {"name": "r²SCAN on a slab", "program": "dft", "known_error": "In our r²SCAN tests, work functions were 0.2 eV too low on average and up to 0.7 (37 faces of 16 crystals), and five elements' mean surface energies within 21% of measurement; compounds' are untested."}, "notes": ["The surface stress is rough: in our test on one face of a metal, it went from 0.8 to 1.9 N/m with the mesh and the thickness.", "The cut breaks 21.0 Pd–As (2.49 to 2.65 Å) and 21.0 Pd–Pd (2.87 to 2.90 Å) bonds per nm², for the two new faces together.", "The slab's two sides differ, so its energy and stress are their means, and any pair of numbers is in the order of the terminations.", "The slab is bare and stoichiometric. A learned potential (PET-OMat) chose its cut and starting positions, from which r²SCAN relaxed it, with its middle held. A reconstruction may have been missed, and no other thickness was tried."], "values": {"mean_surface_energy_J_per_m2": 1.24, "work_function_eV": [4.5, 4.75], "mean_tensile_surface_stress_averaged_over_directions_N_per_m": 1.9, "outer_atoms_move_out_from_slab_middle_A": [{"Pd": -0.1}, {"Pd": -0.17}]}, "structure": {"cell": {"a": 3.384, "b": 16.879, "c": 6.575}, "sites": [["Pd", "4a", 0, 0.04, 0], ["Pd", "4a", 0, 0.1677, 0.3727], ["Pd", "4a", 0, 0.3233, 0.5218], ["Pd", "4a", 0, 0.4161, 0.159], ["As", "4a", 0, 0.2016, 0.7533], ["As", "4a", 0, 0.4414, 0.7866]], "relaxed_in": "r²SCAN", "starting_structure": "a measured one from the Crystallography Open Database", "slab": {"atoms": 24, "thickness_A": 13.1, "surface_cell": {"a": 3.38, "b": 8.61, "gamma": 101.3}}}, "ground_state": {"method": "r²SCAN", "program": "dft", "energy_above_hull_meV_per_atom": 1, "magnetic_order": "none"}, "notes_on_the_results": {"notes": ["Another cut of this face gives 1.22 J/m², as the mean of its two sides."]}, "run_times": {"this_property": ["The learned potential PET-OMat, first guess at the structure, which DFT may not use (12 atoms): 9 s on 4 vCPUs (AMD EPYC).", "The learned potential PET-OMat, screening and relaxations of candidate slabs, 3 runs (at most 112 atoms): from 60 s (1 face) to 6.6 min (15 faces) on 16 vCPUs (AMD EPYC), summing to 9.0 min.", "r²SCAN relaxation in a fixed cell, 4 runs (cell with vacuum): from 49 s (24 atoms, 66 k-points, 5 steps) to 3.8 min (84 atoms, 18 k-points, 6 steps) on 16 vCPUs (AMD EPYC), summing to 7.3 min.", "r²SCAN single point, 7 runs: from 52 s (24 atoms, 144 k-points, cell with vacuum) to 4.9 min (84 atoms, 36 k-points, cell with vacuum) on 16 vCPUs (AMD EPYC), summing to 13 min.", "Together these used 7.9 vCPU-hours.", "These runs were for 4 cuts of its faces together."]}}